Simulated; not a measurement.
{"formula": "Ti4TaPd3", "space_group": "Pmmm", "property": "relaxed structure and formation energy", "method": {"name": "r²SCAN", "program": "dft", "known_error": "On alloys and other crystals with few anions or none in our tests, it missed measured formation enthalpies by 0.05 eV per atom and volumes by 1.5% on average. Its competing phases and elements may have used any of our builds. Put on one zero, their energies agreed within 0.13 meV per atom in nine of ten, but about one magnetic run in fifty ended in another state."}, "notes": ["A learned potential took the relaxation's first steps, and DFT finished it. No distortion of lower symmetry was looked for, except any that an order of spins or orbitals brings, so the crystal may be unstable against one.", "The values with spin–orbit coupling rest on a further run, with no atom moved and the spins started along c. All the others leave it out.", "The hull is built from a list of measured and predicted phases of these elements, in the same method. Most of those were relaxed by a learned potential and then loosely by DFT, which in a few left the potential's cell as it was.", "In our tests the cohesive energies of 22 transition metals missed by 0.4 eV per atom on average, and a compound carries its elements' errors in proportion.", "The states at the Fermi level are averaged over about 0.1 eV.", "A label such as Ti1 counts that element's sites, in the structure's order.", "The formation energy is relative to ω-Ti (lower in r²SCAN than its usual form), bcc Ta and fcc Pd (ferromagnetic in r²SCAN, unlike the real metal; the moments lower that metal by about 10 meV per Pd atom).", "Our list of phases has no other structure of this formula, so none was compared.", "r²SCAN can give a metal moments that are too large, or that the real one lacks, and can choose the wrong order."], "caution": "Some of these results are doubtful; see the notes after them.", "structure": {"cell": {"a": 2.993, "b": 3.537, "c": 12.109}, "sites": [["Ti", "2q", 0, 0, 0.1318], ["Ti", "2q", 0, 0, 0.3817], ["Ta", "1f", 0.5, 0.5, 0], ["Pd", "1h", 0.5, 0.5, 0.5], ["Pd", "2t", 0.5, 0.5, 0.2601]], "relaxed_in": "r²SCAN", "before_relaxation": {"source": "a calculated one from the Alexandria database", "space_group": "P4/mmm", "cell": {"a": 3.273, "c": 12.158}, "sites": [["Ti", "2g", 0, 0, 0.1294], ["Ti", "2g", 0, 0, 0.3809], ["Ta", "1c", 0.5, 0.5, 0], ["Pd", "1d", 0.5, 0.5, 0.5], ["Pd", "2h", 0.5, 0.5, 0.2604]]}}, "values": {"formation_energy_eV_per_atom": -0.394, "energy_above_hull_meV_per_atom": 55, "cohesive_energy_eV_per_atom": 5.27, "band_gap_eV": 0.0, "states_at_fermi_level_per_eV_per_atom": 0.93, "unenhanced_sommerfeld_coefficient_mJ_per_K2_per_mol_of_atoms": 2.19, "density_g_per_cm3": 8.96, "volume_Å3_per_atom": 16.02, "magnetic_order": "antiferromagnetic", "kind_of_order_is_decided_in_this_method": true, "net_moment_μB_per_formula_unit": 0.0, "formation_energy_with_spin_orbit_eV_per_atom": -0.395, "band_gap_with_spin_orbit_eV": 0.0, "states_at_fermi_level_with_spin_orbit_per_eV_per_atom": 0.92, "dimensions_of_bonding": 3, "is_polar": false, "nearest_neighbours_Å": {"Ti–Pd": 2.72, "Ti–Ta": 2.81}, "neighbours": {"Ti1": "4 Pd at 2.79 Å, 4 Ta at 2.81 Å and 4 Ti (2 at 2.99, 1 at 3.03 and 1 at 3.19 Å)", "Ti2": "8 Pd (4 at 2.72 and 4 at 2.74 Å) and 4 Ti (1 at 2.86, 2 at 2.99 and 1 at 3.03 Å) [cuboctahedron]", "Ta": "8 Ti at 2.81 Å, 4 Ta (2 at 2.99 and 2 at 3.54 Å) and 2 Pd at 3.15 Å", "Pd1": "8 Ti at 2.72 Å and 4 Pd (2 at 2.90 and 2 at 2.99 Å) [cuboctahedron]", "Pd2": "8 Ti (4 at 2.74 and 4 at 2.79 Å), 3 Pd (1 at 2.90 and 2 at 2.99 Å) and 1 Ta at 3.15 Å"}, "lowest_mixture_of_other_formulas": [{"formula": "Ti2Pd", "space_group": "I4/mmm", "share_of_atoms": 0.562, "formation_energy_eV_per_atom": -0.453, "structure_is_from": "the Materials Project"}, {"formula": "Ti2Pd3", "space_group": "Cmcm", "share_of_atoms": 0.312, "formation_energy_eV_per_atom": -0.616, "structure_is_from": "the Materials Project"}, {"formula": "Ta", "space_group": "P-42_1m", "share_of_atoms": 0.125, "formation_energy_eV_per_atom": -0.01, "lies_below_the_elements_reference": true, "structure_is_from": "the Materials Project"}], "energy_above_that_mixture_meV_per_atom": 55}, "notes_on_the_results": {"notes": ["The crystal's relaxation began in space group P4/mmm with 8 atoms in the primitive cell, and didn't keep that symmetry.", "The pattern of the opposed spins is in doubt, since the order that was lowest in rougher runs seems to lack a change of structure by which the ground state gained."]}, "run_times": {"relaxation_and_ground_state": ["The learned potential PET-MAD, first guess at the structure, which DFT may not use (8 atoms): 9 s on 4 vCPUs (Intel Xeon).", "r²SCAN single point, 12 runs: from 6 s (8 atoms, 256 k-points, light settings) to 45 s (16 atoms, 128 k-points, spin-polarised, light settings) on 4 vCPUs (Intel Xeon), summing to 4.5 min.", "r²SCAN single point, 11 runs (spin-polarised): from 10 s (16 atoms, 128 k-points, light settings) to 60 s (32 atoms, 108 k-points, light settings) on 16 vCPUs, summing to 5.0 min.", "r²SCAN relaxation, 5 runs (spin-polarised): from 19 s (8 atoms, 288 k-points, 5 steps) to 3.1 min (16 atoms, 392 k-points, 5 steps) on 16 vCPUs, summing to 6.1 min.", "r²SCAN single point, 2 runs (spin-polarised, light settings): 67 s (16 atoms, 128 k-points) and 88 s (8 atoms, 256 k-points) on 4 vCPUs (Intel Xeon).", "r²SCAN single point with band energies (16 atoms, 392 k-points, bands at 170 k-points, spin-polarised): 43 s on 16 vCPUs (AMD EPYC).", "r²SCAN single point with density of states (16 atoms, 80 k-points, 640-point k-mesh for the density of states, spin-polarised): 31 s on 16 vCPUs (Intel Xeon).", "r²SCAN+SOC single point with density of states (16 atoms, 80 k-points, 640-point k-mesh for the density of states): 90 s on 16 vCPUs (AMD EPYC).", "Together these used 4.2 vCPU-hours."]}}